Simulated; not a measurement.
{"film": "amorphous In–Ga–Zn oxide (In:Ga:Zn = 2:3:1)", "defect": "an oxygen vacancy", "method": "Plane-wave PAW DFT in VASP 6.6.1, with the potentials In_d, Ga_d_GW, Zn, O and H, at 450 eV, in a periodic amorphous cell of about 72 metal atoms, made self-consistent at the one k-point (¼, ¼, ¼). Each run begins with a rough one in PBEsol, which in a charged cell gives a BRMIX warning, as it starts from neutral atoms. Every run is a single point at a structure that r²SCAN relaxed in our DFT code, in a cell that a learned potential had quenched. A defect's structure is a minimum from a search about one site. It needn't be the lowest there, nor its charge the stable one. The cell has one defect for about 100 O, and a uniform background cancels any charge. Its O are matched to the perfect film's by the least movement, which also names any vacant site, and a distance from the defect is from the nearest of that site and its H. r²SCAN and LAK are meta-GGAs, and HSE06 is a screened hybrid. A quadrupole coupling, as NMR sees it, is C_Q = eQV_zz/h, where V_zz is the largest principal value in size of the electric field gradient at the nucleus, with the atoms at rest and no spin. η is that tensor's asymmetry, from 0 to 1, and near 1 the sign of C_Q means little. Q is 2.85783 for ²H, −25.58 for ¹⁷O, 772 for ¹¹⁵In, 107 for ⁷¹Ga and 122 for ⁶⁷Zn, in mb (Pyykkö, Mol. Phys. 116, 1328, 2018), the last good to 8%. The cores are frozen, so their polarisation is left out. The atoms described are any H, any hydroxyl's O, the nearest metal to any H on metal and, where electrons are trapped, the nearby metal or pair of metals whose spheres gain most s electrons in r²SCAN. Beside an H, those must also match the metals that hold the electrons in our DFT code. If that leaves no O or no metal, the most changed one is added, which is that within 4 Å whose 1s level the defect moves most, up or down. In, Ga and Zn count as bonded to O within 2.65, 2.35 and 2.5 Å, and to H within 2.45, 2.2 and 2.25, and H to O within 1.3.", "film's_making": "The film is modelled by 8 cubic, periodic and stoichiometric cells of 174 atoms, with no surface and no hydrogen of their own. A learned potential cooled each from a melt, at 10 K/ps from 1,900 to 700 K, at no pressure. r²SCAN relaxed the cells to zero pressure, though a cube keeps a shear stress of about 1 GPa, and aged them: it put a vacancy (neutral, and +2) or a proton at each O, or a hydride beside each metal atom, relaxed, undid that and relaxed again, and kept any form that was over 0.04 eV lower with no O–O or metal–metal bond. A wider search can still find lower ones. A sputtered or ALD film isn't made so, and its structure may differ.", "known_errors": "Against PySCF's r²SCAN with all electrons in 11 small molecules, the gradients at In, Ga and Zn were on average 10 to 12% too small with the usual potentials, and 2 to 4% with semicore ones, which free the next s and p shells. With either they were about 4% too small at O, and 3% too large at H. In four cells of amorphous InGaZnO₄, semicore potentials raised In's by 10%, Ga's by 9% and Zn's by 4%. No value here is corrected for that. In five defects' cells with the usual potentials, a cutoff of 600 eV or four k-points moved an element's in r²SCAN by under 1% on average. No larger cell was tried, and no second code has repeated a film.", "lab_check": "Against seven measured couplings of Zn, Ga and O in crystalline oxides and hydroxides, r²SCAN's median miss was 20%, which misses our bar of 15%, LAK's 20% and HSE06's 18%. r²SCAN's were 20 to 26% too small at three Ga, 43% at the one Zn, and up to 17% too large at three O. With semicore potentials, which we tried afterwards, its median miss was 18%. We found none at In or H, or in a film.", "series": "Quadrupole couplings: oxygen vacancies in amorphous In–Ga–Zn oxide (In:Ga:Zn = 2:3:1)", "cell": {"name": "cell 4, site 97", "atoms_with_no_defect": "In24 Ga36 Zn12 O102", "side_Å": 13.04, "film's_density_g/cm³": 5.81}, "charge": "+2", "metals_about_the_vacant_site_in_the_perfect_film": "In3Ga", "atoms_within_4_Å_of_the_defect_or_described_below,_by_their_numbers_in_this_cell,_xyz_in_Å": "the vacant site: 0.00 0.00 0.00; O 112: 0.81 -0.60 -1.80; O 154: -0.83 0.58 1.96; O 77: -2.09 0.64 -0.75; In 1: 1.50 -1.84 -0.28; In 8: -0.20 1.40 -1.93; O 80: 1.92 -0.81 1.39; In 22: -2.10 -1.37 -0.39; Ga 43: 1.00 0.51 2.30; Ga 39: -1.77 1.70 0.77; O 165: -0.41 2.56 -0.03; O 119: -0.41 -2.71 0.08; O 120: 1.79 2.06 1.82; O 115: 1.82 2.18 -1.84; O 132: -2.76 -1.37 1.57; Ga 45: -2.13 -0.34 2.95; O 156: -1.75 0.25 -3.33; O 169: -2.05 -2.71 -2.03; Ga 55: 1.51 -1.38 -3.40", "about_this_form": ["The film doesn't go back once this defect is undone, so its changes include a lasting rearrangement."], "nuclei": [{"nucleus": "¹⁷O of atom 77", "is": "the most changed O within 4 Å", "neighbours_(and_how_many_O_each_metal_has)": "Ga at 1.88 Å (4 O), In at 2.05 Å (5 O), In at 2.36 Å (7 O), In at 2.44 Å (6 O)", "from_the_defect_Å": 2.31, "in_the_perfect_film": "Ga at 1.86 Å (4 O), In at 2.12 Å (6 O), In at 2.30 Å (6 O), Zn at 2.39 Å (5 O)", "moved_from_there_Å": 0.96, "in_the_perfect_film_in_r²SCAN": {"C_Q_MHz": 3.53, "η": 0.73}, "C_Q_MHz": {"r²SCAN": -2.31, "LAK": -2.15, "HSE06": -2.45}, "η": {"r²SCAN": 0.86, "LAK": 0.8, "HSE06": 0.88}}, {"nucleus": "¹¹⁵In of atom 1", "is": "the most changed metal within 4 Å", "neighbours": "O at 2.00, 2.04, 2.08 and 2.12 Å; nearest metal Zn at 2.93 Å", "from_the_defect_Å": 2.39, "in_the_perfect_film": "O at 2.04, 2.07, 2.09, 2.09 and 2.32 Å; nearest metal Zn at 3.06 Å", "moved_from_there_Å": 0.25, "in_the_perfect_film_in_r²SCAN": {"C_Q_MHz": -53, "η": 0.43}, "C_Q_MHz": {"r²SCAN": 196, "LAK": 193, "HSE06": 210}, "η": {"r²SCAN": 0.56, "LAK": 0.56, "HSE06": 0.54}}], "other_atoms_within_4_Å": {"columns": "the atom (and its neighbours), its distance from the defect in Å, C_Q in MHz in the perfect film in r²SCAN, the same here in r²SCAN, LAK and HSE06, and η here in r²SCAN", "rows": ["O 112 (In2Ga, was In3Ga) 2.07 2.49 5.08 4.76 5.35 0.39", "O 154 (Ga3, was Ga3Zn) 2.21 4.52 5.35 4.99 5.58 0.78", "In 8 (7 O, was 6 O) 2.40 -234 -99 -98 -105 0.68", "O 80 (In2Ga) 2.51 2.66 4.96 4.52 5.22 0.37", "In 22 (5 O, was 6 O) 2.54 -133 232 230 243 0.64", "Ga 43 (4 O, was 5 O) 2.56 -7.1 10.4 10.6 10.9 0.88", "Ga 39 (4 O) 2.57 -13.2 -18.1 -18.1 -19.1 0.19", "O 165 (InGa2) 2.60 5.48 5.60 5.30 5.78 0.17", "O 119 (In3Zn) 2.74 -3.88 -2.54 -2.33 -2.73 0.91", "O 120 (Ga2Zn) 3.28 5.77 5.40 5.01 5.56 0.82", "O 115 (In2Ga) 3.38 5.15 5.58 5.21 5.79 0.29", "O 132 (InGaZn, was In2GaZn) 3.46 -4.68 -4.70 -4.47 -4.91 0.76", "Ga 45 (4 O) 3.65 12.3 18.4 18.5 18.9 0.59", "O 156 (In3Zn, was In4) 3.77 -3.40 3.31 3.08 3.53 0.41", "O 169 (In3Zn) 3.96 -1.27 -1.49 -1.37 -1.61 0.88", "Ga 55 (5 O, was 6 O) 3.97 -11.6 13.5 13.5 13.7 0.59"]}, "run_times": ["r²SCAN ground state, with core levels and field gradients, in VASP, 2 runs (173 to 174 atoms): 665 to 691 s each on 16 vCPUs (Intel Xeon).", "LAK ground state, with core levels and field gradients, in VASP (173 atoms): 921 s on 16 vCPUs (AMD EPYC).", "HSE06 ground state, with core levels and field gradients, in VASP (173 atoms): 2,441 s on 16 vCPUs (AMD EPYC)."]}